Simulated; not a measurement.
{"formula": "Bi2TeSe2", "space_group": "R-3m", "property": "relaxed structure and formation energy", "method": {"name": "r²SCAN+rVV10", "program": "dft", "known_error": "On layered crystals in our tests, it missed measured formation enthalpies by 0.08 eV per atom and volumes by 1.9% on average. Its competing phases and elements may have used one too. Put on one zero, their energies agreed within 0.13 meV per atom in nine of ten, but about one magnetic run in fifty ended in another state."}, "notes": ["A learned potential took the relaxation's first steps, and DFT finished it. No distortion of lower symmetry was looked for, except any that an order of spins or orbitals brings, so the crystal may be unstable against one.", "The values with spin–orbit coupling rest on a further run, with no atom moved. All the others leave it out. In our tests on four compounds of Pb, formation energies lay 0.12 eV per atom below measured enthalpies on average without the coupling, and 0.03 below with it.", "The hull is built from a list of measured and predicted phases of these elements, in the same method. Most of those were relaxed by a learned potential and then loosely by DFT, which in a few left the potential's cell as it was.", "Without spin–orbit coupling, which lowers free atoms of Tl, Pb, Bi and Po, the cohesive energy is too high.", "The formation energy is relative to rhombohedral Bi, trigonal Te and trigonal Se.", "Its two gaps alone don't show whether spin–orbit coupling has inverted the bands.", "Without spin–orbit coupling, the gap in r²SCAN+rVV10 of a compound of Pb, Bi or Po can be far wider than the real one, as it is in PbTe and Bi₂Te₃.", "With spin–orbit coupling a gap in r²SCAN+rVV10 is usually too narrow, unless the bands are inverted, so it needn't be nearer the real one than the gap without."], "values": {"formation_energy_eV_per_atom": -0.35, "energy_above_hull_meV_per_atom": 41, "cohesive_energy_eV_per_atom": 2.95, "band_gap_eV": 0.99, "gap_is_direct": true, "least_direct_gap_eV": 0.99, "density_g_per_cm3": 7.55, "volume_Å3_per_atom": 30.94, "magnetic_order": "none", "formation_energy_with_spin_orbit_eV_per_atom": -0.252, "band_gap_with_spin_orbit_eV": 0.07, "least_direct_gap_with_spin_orbit_eV": 0.07, "dimensions_of_bonding": 2, "is_polar": false, "nearest_neighbours_Å": {"Bi–Se": 2.87, "Bi–Te": 3.24}, "neighbours": {"Bi": "3 Se at 2.87 Å and 3 Te at 3.24 Å [BiSe₃Te₃ octahedron, angles 82 to 95°]", "Te": "6 Bi at 3.24 Å", "Se": "3 Bi at 2.87 Å"}, "lowest_mixture_of_other_formulas": [{"formula": "Bi2Se3", "space_group": "R-3m", "share_of_atoms": 0.5, "formation_energy_eV_per_atom": -0.439, "structure_is_from": "the Materials Project"}, {"formula": "Bi2Te2Se", "space_group": "R-3m", "share_of_atoms": 0.5, "formation_energy_eV_per_atom": -0.343, "structure_is_from": "the Materials Project"}], "energy_above_that_mixture_meV_per_atom": 41}, "measured": ["Measured on Bi2TeSe2 (alloy, R-3m): band gap 0.25 eV (ARPES at 10-80 K).", "Measured: density 7.94 g/cm³ (tetradymite structure, from X-ray cell).", "Measured: density 7.94 g/cm³ (skippenite, calculated from X-ray cell).", "Measured: formation enthalpy -0.265 eV/atom.", "Measured: formation enthalpy -128 kJ/mol, or -0.265 eV/atom.", "Measured: formation enthalpy -128 kJ/mol.", "Measured: volume 29.43 Å³/atom (diffraction)."], "structure": {"cell": {"a": 4.236, "c": 29.873}, "sites": [["Bi", "6c", 0, 0, 0.4043], ["Te", "3a", 0, 0, 0], ["Se", "6c", 0, 0, 0.2122]], "relaxed_in": "r²SCAN+rVV10", "before_relaxation": {"source": "a calculated one from the Materials Project", "space_group": "R-3m", "cell": {"a": 4.277, "c": 31.696}, "sites": [["Bi", "6c", 0, 0, 0.4006], ["Te", "3a", 0, 0, 0], ["Se", "6c", 0, 0, 0.2182]]}}, "notes_on_the_results": {"notes": ["Through its 3 Te and 3 Se, Bi shares edges with 9 Bi, and corners with 3 Bi (Bi–Te–Bi 180°).", "The strongest bonds, judged by their lengths, form layers, and the shortest contact between those is Se–Se at 3.66 Å.", "Another structure of this formula, one from the Materials Project in space group R3m, lies 40 meV per atom below the crystal. That structure has a formation energy of −0.390 eV per atom and 30.9 Å³ per atom, and is listed with 5 atoms in its primitive cell. On its own mesh of k-points, that structure's gap is 0.6 eV in r²SCAN+rVV10 (a full calculation, which looks between those k-points, may find it up to 1 eV narrower, or closed).", "No moments survive from a start with parallel spins.", "The band gap is direct, at Γ."]}, "run_times": {"relaxation_and_ground_state": ["r²SCAN+rVV10 single point, 2 runs (5 atoms): 3 s (100 k-points) and 8 s (64 k-points, spin-polarised) on 4 vCPUs (Intel Xeon).", "r²SCAN+rVV10 relaxation (5 atoms, 64 k-points, 7 steps): 12 s on 4 vCPUs (Intel Xeon).", "r²SCAN+rVV10 relaxation (5 atoms, 338 k-points, 6 steps): 12 s on 16 vCPUs (Intel Xeon).", "r²SCAN+rVV10 single point with band energies (5 atoms, 200 k-points, bands at 88 k-points): 5 s on 16 vCPUs (Intel Xeon).", "r²SCAN+rVV10 single point with band energies (5 atoms, 200 k-points, bands at 26 k-points): 8 s on 4 vCPUs (Intel Xeon).", "r²SCAN+rVV10+SOC single point with band energies, 2 runs (5 atoms, 100 k-points): 10 s (with a search for the band edges over many further k-points) and 18 s (bands at 8 k-points) on 16 vCPUs (Intel Xeon).", "Together these used 14 vCPU-minutes."]}}